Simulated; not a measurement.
{"formula": "RbSm(CO3)2", "space_group": "C2/c", "property": "refractive index and optical absorption", "method": {"name": "r²SCAN by independent particles, moved to HSE06's gap, without excitons, local fields, phonons or spin–orbit coupling", "program": "our DFT code"}, "notes": ["Local fields, which are strong in a molecule or a molecular ion, would lower the index most along its bonds, and can halve the birefringence, though they hardly changed a carbonate's. The 4f electrons of Sm are held in the core, so every transition from or to them is missing, and the real crystal can absorb light below these onsets.", "The onsets share the error of HSE06's gap. In our tests on 19 crystals other than halides to which it gave over 6 eV, HSE06 missed the measured gap, mostly an edge of absorption, by 0.65 eV on average, and was usually too narrow.", "Coordinates of k are in the reciprocal axes of the conventional cell.", "The remaining notes are on the crystal's structure and ground state.", "Sm is calculated as trivalent, with its 4f electrons held in the core, so their moment and levels are left out. Its PAW file is pslibrary's, regenerated with an added f projector that was set by agreement with VASP.", "Sm's empty 4f level may really lie below the conduction band, and narrow the gap.", "The gap in r²SCAN is usually too narrow, unless a real 4f level lies inside it."], "values": {"refractive_index_at_long_wavelengths": 1.64, "electronic_permittivity": 2.7, "refractive_index_at_589_nm": 1.66, "refractive_index_at_589_nm_by_polarisation": {"at 21° from c": 1.58, "along b": 1.69, "at 43° from a": 1.7}, "birefringence_at_long_wavelengths": 0.113, "birefringence_at_589_nm": 0.118, "abbe_number": 60, "onset_of_direct_absorption_at_1_per_μm_eV": 6.84, "onset_above_band_gap_eV": 0.73, "onset_of_direct_absorption_at_10_per_μm_eV": 7.52, "direct_absorption_at_589_nm_per_μm": 0, "efficiency_of_an_ideal_solar_cell_0.5_μm_thick_by_direct_absorption_percent": 0.0}, "structure": {"cell": {"a": 8.803, "b": 9.589, "c": 7.154, "beta": 111.08}, "sites": [["Rb", "4e", 0, 0.1159, 0.25], ["Sm", "4e", 0, 0.5982, 0.25], ["C", "8f", 0.2279, 0.3786, 0.2531], ["O", "8f", 0.0865, 0.3829, 0.107], ["O", "8f", 0.1738, 0.2212, 0.73], ["O", "8f", 0.2407, 0.0212, 0.6198]], "relaxed_in": "r²SCAN", "starting_structure": "a calculated one from the Materials Project"}, "ground_state": {"method": "r²SCAN", "program": "our DFT code", "energy_above_hull_meV_per_atom": 0, "magnetic_order_without_4f_moments": "none"}, "notes_on_the_results": {"notes": ["Every transition is moved up by 1.27 eV, which makes the least direct gap 6.10 eV, as in HSE06. That is also its band gap.", "The transition across r²SCAN's least direct gap, at the zone-boundary point k = (0, 1, 0), is forbidden or nearly so: its Kane energy 2|p|²/m is under 0.01 eV. The first transition at that point whose mean Kane energy is 1 eV or more lies 1.06 eV higher.", "Direct absorption that is under 1 per μm, but can still matter in a thick piece, begins at the least direct gap of 6.10 eV.", "Some polarisation reaches 1 per μm at 6.67 eV, and at 7.05 eV all of them do, a spread of 0.38 eV. The first polarisation lies at 52° from a and the last at 18° from c, 77° apart.", "Up to 13 eV, the mean ε₂, smoothed, has peaks of 3.0 at 8.2 eV, 3.9 at 9.0 eV and 1.9 at 12.2 eV."], "on_the_method": {"known_error": "We have no test with 4f electrons held in the core, and in our tests on 54 other crystals with direct gaps over 1.2 eV, it missed the refractive index measured below the gap by 3% on average."}}, "run_times": {"this_property": ["Our DFT code, HSE06 single point with band energies (20 atoms, 18 k-points, bands at 4 k-points): 61 s on 16 vCPUs (AMD EPYC).", "Our DFT code, r²SCAN single point with independent-particle optics, 2 runs (20 atoms, 63 k-points): 26 s (1 k-point for the optics, 49 empty bands) and 5.2 min (71 empty bands) on 4 vCPUs (AMD EPYC).", "Together these used 39 vCPU-minutes."]}}